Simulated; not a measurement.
{"formula": "Sr5Pd2Bi5", "space_group": "C2/m", "property": "plasma frequency and Fermi velocity", "method": {"name": "r²SCAN+rVV10", "program": "The DFT code and BoltzTraP2 26.3.1", "known_error": "In our tests on 28 metals, its plasma frequencies missed the measured ones by 13% in the median and were mostly too high, most of all in the magnets Fe and FeSn, at 1.7 and 2.6 times the measured."}, "notes": ["BoltzTraP2 interpolated the bands from 1139 irreducible k-points. The sums over the Fermi surface are at 300 K, without spin–orbit coupling. The plasma frequency is Drude's, unscreened. All electrons are taken to have one mean free path λ, which isn't calculated. Correlations that make electrons heavier are left out."], "structure": {"cell": {"a": 17.159, "b": 4.721, "c": 12.4, "beta": 131.03}, "sites": [["Sr", "2a", 0, 0, 0], ["Sr", "4i", 0.1189, 0, 0.4233], ["Sr", "4i", 0.1985, 0, 0.825], ["Pd", "4i", 0.3601, 0, 0.7483], ["Bi", "2d", 0, 0.5, 0.5], ["Bi", "4i", 0.247, 0, 0.3061], ["Bi", "4i", 0.4451, 0, 0.1689]], "relaxed_in": "r²SCAN+rVV10", "starting_structure": "a calculated one from the Alexandria database"}, "values": {"plasma_frequency_eV": 1.96, "rms_fermi_velocity_1e5_m_per_s": 4.26, "resistivity_times_mean_free_path_1e-16_ohm_m2": 59.0, "lowest_plasma_frequency_eV": 0.53, "highest_plasma_frequency_eV": 2.94, "resistivity_times_mean_free_path_along_best_axis_1e-16_ohm_m2": 27.2, "resistivity_times_mean_free_path_along_worst_axis_1e-16_ohm_m2": 573}, "ground_state": {"method": "r²SCAN+rVV10", "program": "dft", "energy_above_hull_meV_per_atom": 6, "magnetic_order": "none"}, "notes_on_the_results": {"notes": ["The plasma frequency is 2.94 eV along b, 1.61 at 7° from a and 0.53 at 7° from the normal to the ab plane, with a root mean square of 1.96. On their own k-mesh, these sums have 0.26 states per eV and atom at the Fermi level.", "The resistivity times λ is 27.2 × 10⁻¹⁶ Ω m² along b, 81.2 at 8° from a and 573 at 8° from the normal to the ab plane, with a harmonic mean of 59.0."]}, "run_times": {"this_property": ["r²SCAN+rVV10 single point with band energies, 7 runs (12 atoms, 135 k-points): from 16 s (bands at 64 k-points) to 66 s (bands at 1,139 k-points) on 16 vCPUs (AMD EPYC), summing to 3.9 min.", "BoltzTraP2, band interpolation and Boltzmann transport, 4 runs (12 atoms, 5 bands): from 2 s (64 irreducible k-points) to 7 s (1,139 irreducible k-points) on 4 vCPUs (Intel Xeon), summing to 16 s.", "Together these used 63 vCPU-minutes."]}}